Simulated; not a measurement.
{"formula": "Zn2SnS4", "space_group": "I-42m", "property": "lattice thermal conductivity", "of": {"temperature_K": 300}, "method": {"name": "the phonons' Boltzmann equation with three-phonon, four-phonon and isotope scattering, and wave-like tunnelling between branches, on forces from r²SCAN", "program": "The DFT code, phono3py 4.13 and FourPhonon 1.3, with our own scripts for the force constants", "known_error": "In our test of r²SCAN near 300 K on 44 crystals that are bonded in three dimensions, it lay typically 13% above single crystals' measured values and 50% above polycrystals', and one in ten was off by a factor of 2."}, "notes": ["The conductivity is a mean over directions, for the perfect lattice as it is at 0 K, whether or not that survives to this temperature.", "The force constants were fitted to the forces in 148 randomly displaced supercells, with Born charges found by perturbation theory with r²SCAN.", "The strongest bonds set the cubic forces' share, which says little of a loosely held atom.", "The carriers' medians are weighted by the heat that each mode carries, and that of the free path needn't be the product of the other two. These medians follow whichever modes still carry the heat, so more scattering can raise them.", "Branches are counted from the lowest at each wavevector.", "The phonons' mesh has 1,694 wavevectors, and a listed mode's share of the heat is that of all its equivalent wavevectors together. The modes nearest Γ also stand for the longer waves that the mesh misses, so their shares, and those of the lowest frequencies, depend on the mesh.", "Tunnelling between branches is in the conductivity, and is left out of the shares of the heat and of the medians.", "The grains' walls are taken to scatter every phonon. The values by axis within one grain include tunnelling.", "The crystal is taken as perfectly ordered, and any mixing of its elements on one kind of site, as in a solid solution, would usually lower the conductivity, and greatly if their masses differ widely.", "Wavevectors q are in the reciprocal axes of the conventional cell.", "The values leave out spin–orbit coupling.", "The remaining notes are on the crystal's structure and ground state.", "The gap in r²SCAN is typically 20 to 30% too narrow, by our tests."], "structure": {"cell": {"a": 5.428, "c": 10.711}, "sites": [["Zn", "4d", 0, 0.5, 0.25], ["Sn", "2a", 0, 0, 0], ["S", "8i", 0.2385, 0.2385, 0.3752]], "relaxed_in": "r²SCAN", "starting_structure": "a calculated one, made by putting other elements into a structure from the Materials Project or the Crystallography Open Database and relaxing it with the learned potential PET-OMat"}, "values": {"conductivity_W_per_m_K": 10, "conductivity_by_axis_W_per_m_K": {"a": 8.5, "b": 8.5, "c": 13}, "isotopically_pure_conductivity_W_per_m_K": 10, "conductivity_in_100_nm_grains_W_per_m_K": 4.4, "conductivity_by_axis_within_one_100_nm_grain_W_per_m_K": {"a": 3.7, "b": 3.7, "c": 5.8}, "frequency_below_which_heat_is_carried_in_100_nm_grains_cm-1": {"50%": 55, "90%": 97}, "percent_of_heat_by_the_lowest_three_branches_in_100_nm_grains": 81, "lattice_thermal_diffusivity_mm2_per_s": 6.0, "isochoric_heat_capacity_MJ_per_m3_K": 1.66, "heat_carriers": {"median_free_path_nm": 150, "median_speed_km_per_s": 2.4, "median_lifetime_ps": 58, "percent_of_heat_capacity_that_carries_half_the_heat": 0.89}, "frequency_below_which_heat_is_carried_cm-1": {"50%": 41, "90%": 80}, "percent_of_heat_by_frequency_cm-1": {"0 to 20": 15, "20 to 30": 15, "30 to 40": 18, "40 to 50": 18, "50 to 60": 12, "60 to 70": 8, "70 to 80": 4, "80 to 90": 3, "90 to 100": 3, "over 100": 4}, "percent_of_heat_by_branch": {"1": 32, "2": 26, "3": 32, "4": 2, "5": 3, "6": 1, "7 to 21": 3}, "modes_that_carry_the_most_heat": [{"branch": 3, "at": "q = (1/11, 0, 0)", "equivalent_wavevectors": 4, "frequency_cm-1": 21, "speed_km_per_s": 3.7, "lifetime_ps": 250, "percent_of_heat": 4.3}, {"branch": 3, "at": "q = (1/11, 0, 1/7)", "equivalent_wavevectors": 8, "frequency_cm-1": 32, "speed_km_per_s": 4.3, "lifetime_ps": 110, "percent_of_heat": 3.9}, {"branch": 3, "at": "q = (0, 0, 1/7)", "equivalent_wavevectors": 2, "frequency_cm-1": 19, "speed_km_per_s": 4.3, "lifetime_ps": 400, "percent_of_heat": 3.3}, {"branch": 1, "at": "q = (1/11, 0, 1/7)", "equivalent_wavevectors": 8, "frequency_cm-1": 14, "speed_km_per_s": 1.9, "lifetime_ps": 340, "percent_of_heat": 2.5}, {"branch": 2, "at": "q = (1/11, 0, 0)", "equivalent_wavevectors": 4, "frequency_cm-1": 16, "speed_km_per_s": 2.8, "lifetime_ps": 230, "percent_of_heat": 2.1}, {"branch": 3, "at": "q = (1/11, 1/11, 1/7)", "equivalent_wavevectors": 8, "frequency_cm-1": 42, "speed_km_per_s": 4.3, "lifetime_ps": 61, "percent_of_heat": 2.0}, {"branch": 1, "at": "q = (1/11, 0, 0)", "equivalent_wavevectors": 4, "frequency_cm-1": 15, "speed_km_per_s": 2.7, "lifetime_ps": 210, "percent_of_heat": 1.8}, {"branch": 3, "at": "q = (1/11, 0, 2/7)", "equivalent_wavevectors": 8, "frequency_cm-1": 46, "speed_km_per_s": 4.1, "lifetime_ps": 68, "percent_of_heat": 1.8}], "heat_capacity_weighted_anharmonic_linewidth_percent_of_frequency": 1.2, "cubic_forces_at_classical_thermal_displacements_percent_of_harmonic": 18, "four_phonon_percent_of_heat_carrying_phonons_scattering": 9, "tunnelling_percent_of_conductivity": 1}, "ground_state": {"method": "r²SCAN", "program": "dft", "energy_above_hull_meV_per_atom": 42, "magnetic_order": "none"}, "notes_on_the_results": {"notes": ["The conductivity would be 11% higher without four-phonon scattering, and unchanged in the relaxation-time approximation.", "Our own correction for the longest sound waves, which phono3py's mesh samples poorly, gives 11% of the conductivity.", "By the fitted force constants, the lowest optical mode at Γ is 97 cm⁻¹, moving the atoms mostly perpendicular to c, with 43% of its kinetic energy on Zn, 31% on Sn and 26% on S; and the lowest mode of the waves that double the cell, at q = (1/2, 1/2, 0), is 49 cm⁻¹, with 43% of its kinetic energy on Sn, 33% on Zn and 24% on S. A mode can be low because its atoms are heavy, so these shares needn't show which atom is held most loosely.", "A separate calculation of its harmonic spectrum, by frozen waves, found no imaginary mode at its own wavevectors."]}, "run_times": {"this_property": ["Drawing of randomly displaced supercells: 1 s on 4 vCPUs (AMD EPYC).", "r²SCAN single point, 46 runs: from 7 s (35 atoms, 12 k-points) to 17 s (35 atoms, 24 k-points) on 16 vCPUs (AMD EPYC), summing to 6.7 min.", "r²SCAN single point, 106 runs: from 10 s (21 atoms, 9 k-points) to 27 s (35 atoms, 9 k-points) on 4 vCPUs (AMD EPYC), summing to 30 min.", "r²SCAN DFPT permittivity and Born charges with their ground state (7 atoms, 5×5×5 k-mesh, further k-points of its own for the field's response): 28 s on 4 vCPUs (Intel Xeon Platinum 8488C).", "phono3py and FourPhonon, phonon Boltzmann transport with three-phonon scattering and randomly sampled four-phonon processes, after a fit of force constants to given forces (7 atoms, 1,694 three-phonon q-points): 4.7 min on 16 vCPUs (AMD EPYC).", "Together these used 5.1 vCPU-hours."]}}